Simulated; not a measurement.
{"formula": "Ce2IrPdGe4", "space_group": "Amm2", "property": "Bader charges", "method": {"name": "r²SCAN, with Bader's analysis of the density", "program": "our DFT code", "known_error": "In our tests on over 100 crystals, our DFT code's and VASP's mean charges of an element differed by 0.01 e in the median, and by about 0.3 e at most, in perchlorates, where our DFT code's match a calculation with all the electrons."}, "notes": ["Sites are numbered by element in the order of the structure's list, and are given only where an element's atoms differ by 0.05 e or more.", "A Bader charge is not an oxidation state: in a salt it's usually smaller, and in an alloy it also counts how the atoms share the space.", "Our own script averages the atoms' charges, and gives any maximum of the density on a bond between two like atoms of a non-metal or metalloid to those atoms.", "Electrons between the atoms, as in an electride, count as an atom's unless the density has a maximum there.", "The values leave out spin–orbit coupling.", "The remaining notes are on the crystal's structure and ground state.", "r²SCAN leaves the 4f electron of trivalent Ce at the Fermi level, which can make an insulator a metal. A partly filled 4f shell has several states in r²SCAN, and a calculation can end in one that is up to 0.1 eV per atom above the lowest.", "r²SCAN can give a metal moments that are too large, or that the real one lacks, and can choose the wrong order."], "caution": "The crystal's structure or ground state is in some doubt; see the notes after the results.", "structure": {"cell": {"a": 4.4, "b": 4.345, "c": 17.131}, "sites": [["Ce", "2a", 0, 0, 0], ["Ce", "2b", 0.5, 0, 0.2185], ["Ir", "2a", 0, 0, 0.7894], ["Pd", "2b", 0.5, 0, 0.4317], ["Ge", "2a", 0, 0, 0.3599], ["Ge", "2a", 0, 0, 0.6491], ["Ge", "2b", 0.5, 0, 0.5748], ["Ge", "2b", 0.5, 0, 0.8578]], "relaxed_in": "r²SCAN", "starting_structure": "a calculated one from the Open Quantum Materials Database"}, "values": {"mean_charges_e": {"Ce": 1.56, "Ir": -1.27, "Pd": -0.88, "Ge": -0.24}, "charges_of_unlike_sites_e": {"Ge1": 0.12, "Ge2": -0.52, "Ge3": -0.68, "Ge4": 0.11}, "mean_basin_volumes_Å3": {"Ce": 21.4, "Ir": 22.6, "Pd": 20.0, "Ge": 19.6}}, "ground_state": {"method": "r²SCAN", "program": "our DFT code", "energy_above_hull_meV_per_atom": 16, "magnetic_order": "antiferromagnetic", "kind_of_order_is_decided_in_this_method": false}, "notes_on_the_results": {"notes": ["The remaining notes are on the crystal's structure and ground state.", "The magnetic order is undecided, since the states that were compared may fill their orbitals differently."]}, "run_times": {"this_property": ["Our DFT code, r²SCAN single point with Bader charges (16 atoms, 294 k-points, spin-polarised): 42 min on 16 vCPUs (Intel Xeon)."]}}